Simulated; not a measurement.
{"series": "Permittivity and gap: perovskite SrHfO₃ with 1 La for Sr and 1 M for Sr in 8 formula units, in the lowest arrangement found, stress-free", "what_changes": "M", "about": "These values are gathered from the members' own records, and the series may have further members that aren't given here. A pair of members is compared in the methods that have both. The methods disagree on it if two put it in opposite orders, each by more than any stated margin, and it's otherwise too close to tell if one is within that margin. Signs are counted likewise. A percentage is null where the mean size is within the margin. Agreement between methods doesn't show that they're right.", "quantities": [{"quantity": "1000 over the mean static permittivity", "methods_and_checks": ["DFT in VASP at 0 K, in small ordered cells, from structures that the learned potential PET-MAD proposed. Each functional has its own relaxations. A ferroelectric cell's permittivity is that of one frozen domain. So a dopant or strain that makes it more polar can lower it here, and yet raise it at room temperature, by bringing the Curie point nearer. No such permittivity has a check against measurements. Of the checks against measurements that bear on such cells, r²SCAN+rVV10 passed 2 and missed 1, as the members' records say. It missed the check of changes with doping and alloying. A doped cell is one arrangement in one shape of cell, either of which can decide the sign of a change."], "members": [{"member": "K", "note": "By formal charges, its ions' shifts give a polarisation in µC/cm² of 3.5 in r²SCAN+rVV10, 4.2 in PBEsol and 4.3 in the LDA.", "r²SCAN+rVV10": 36.6, "PBEsol": 33.8, "LDA": 36.2}, {"member": "Li", "note": "By formal charges, its ions' shifts give a polarisation in µC/cm² of 10.7 in r²SCAN+rVV10, 11.7 in PBEsol and 12 in the LDA.", "r²SCAN+rVV10": 36.2, "PBEsol": 33.3, "LDA": 36.5}, {"member": "Na", "note": "By formal charges, its ions' shifts give a polarisation in µC/cm² of 4.5 in r²SCAN+rVV10, 5.3 in PBEsol and 5.7 in the LDA.", "r²SCAN+rVV10": 35.9, "PBEsol": 33.4, "LDA": 35.4}], "agreement": {"margin": 0.5, "all methods": {"on_each_member's_sign": {"agree": 3, "disagree": 0}, "on_each_pair's_order": {"agree": 0, "disagree": 0, "too_close_to_tell": 3}}, "PBEsol against r²SCAN+rVV10": {"on_each_member's_sign": {"agree": 3, "disagree": 0}, "on_each_pair's_order": {"agree": 0, "disagree": 0, "too_close_to_tell": 3}, "mean_difference": -2.73, "mean_absolute_difference_as_percent_of_the_mean_size": 7.5, "mean_absolute_difference_in_changes_between_members_as_percent_of_their_mean_size": null}, "LDA against r²SCAN+rVV10": {"on_each_member's_sign": {"agree": 3, "disagree": 0}, "on_each_pair's_order": {"agree": 1, "disagree": 0, "too_close_to_tell": 2}, "mean_difference": -0.2, "mean_absolute_difference_as_percent_of_the_mean_size": 1.1, "mean_absolute_difference_in_changes_between_members_as_percent_of_their_mean_size": null}}}, {"quantity": "the permittivity between fields of ±1 MV/cm along the most polarisable axis", "methods_and_checks": ["DFT in VASP at 0 K, in small ordered cells, from structures that the learned potential PET-MAD proposed. Each functional has its own relaxations. For such cells it has no check against measurements. A doped cell is one arrangement in one shape of cell, either of which can decide the sign of a change."], "members": [{"member": "K", "r²SCAN+rVV10": 28.7, "PBEsol": 31.1, "LDA": 29.0}, {"member": "Li", "r²SCAN+rVV10": 31.6, "PBEsol": 35.1, "LDA": 31.4}, {"member": "Na", "r²SCAN+rVV10": 27.9, "PBEsol": 30.2, "LDA": 28.3}], "agreement": {"margin": 0.9, "all methods": {"on_each_member's_sign": {"agree": 3, "disagree": 0}, "on_each_pair's_order": {"agree": 2, "disagree": 0, "too_close_to_tell": 1}}, "PBEsol against r²SCAN+rVV10": {"on_each_member's_sign": {"agree": 3, "disagree": 0}, "on_each_pair's_order": {"agree": 2, "disagree": 0, "too_close_to_tell": 1}, "mean_difference": 2.73, "mean_absolute_difference_as_percent_of_the_mean_size": 9.3, "mean_absolute_difference_in_changes_between_members_as_percent_of_their_mean_size": 32.4}, "LDA against r²SCAN+rVV10": {"on_each_member's_sign": {"agree": 3, "disagree": 0}, "on_each_pair's_order": {"agree": 2, "disagree": 0, "too_close_to_tell": 1}, "mean_difference": 0.167, "mean_absolute_difference_as_percent_of_the_mean_size": 1.0, "mean_absolute_difference_in_changes_between_members_as_percent_of_their_mean_size": 16.2}}}, {"quantity": "the gap, in eV", "methods_and_checks": ["DFT in VASP at 0 K, in small ordered cells, from structures that the learned potential PET-MAD proposed. Each functional has its own relaxations, but for the hybrids and any G₀W₀, which are on the r²SCAN+rVV10 structures. Of the checks against measurements that bear on such cells, HSE06 passed 1 and missed none, as the members' records say. A doped cell is one arrangement in one shape of cell, either of which can decide the sign of a change."], "members": [{"member": "K", "r²SCAN+rVV10": 4.76, "PBEsol": 4.18, "LDA": 4.16, "HSE06": 5.86, "dielectric-dependent hybrid": 6.36}, {"member": "Li", "r²SCAN+rVV10": 4.84, "PBEsol": 4.28, "LDA": 4.28, "HSE06": 5.94, "dielectric-dependent hybrid": 6.45}, {"member": "Na", "r²SCAN+rVV10": 4.84, "PBEsol": 4.26, "LDA": 4.23, "HSE06": 5.94, "dielectric-dependent hybrid": 6.45}], "agreement": {"margin": 0.02, "all methods": {"on_each_member's_sign": {"agree": 3, "disagree": 0}, "on_each_pair's_order": {"agree": 2, "disagree": 0, "too_close_to_tell": 1}}, "PBEsol against r²SCAN+rVV10": {"on_each_member's_sign": {"agree": 3, "disagree": 0}, "on_each_pair's_order": {"agree": 2, "disagree": 0, "too_close_to_tell": 1}, "mean_difference": -0.573, "mean_absolute_difference_as_percent_of_the_mean_size": 11.9, "mean_absolute_difference_in_changes_between_members_as_percent_of_their_mean_size": 25.0}, "LDA against r²SCAN+rVV10": {"on_each_member's_sign": {"agree": 3, "disagree": 0}, "on_each_pair's_order": {"agree": 2, "disagree": 0, "too_close_to_tell": 1}, "mean_difference": -0.59, "mean_absolute_difference_as_percent_of_the_mean_size": 12.3, "mean_absolute_difference_in_changes_between_members_as_percent_of_their_mean_size": 62.5}, "HSE06 against r²SCAN+rVV10": {"on_each_member's_sign": {"agree": 3, "disagree": 0}, "on_each_pair's_order": {"agree": 2, "disagree": 0, "too_close_to_tell": 1}, "mean_difference": 1.1, "mean_absolute_difference_as_percent_of_the_mean_size": 22.9, "mean_absolute_difference_in_changes_between_members_as_percent_of_their_mean_size": 0.0}, "dielectric-dependent hybrid against r²SCAN+rVV10": {"on_each_member's_sign": {"agree": 3, "disagree": 0}, "on_each_pair's_order": {"agree": 2, "disagree": 0, "too_close_to_tell": 1}, "mean_difference": 1.61, "mean_absolute_difference_as_percent_of_the_mean_size": 33.4, "mean_absolute_difference_in_changes_between_members_as_percent_of_their_mean_size": 12.5}}}]}